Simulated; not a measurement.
{"formula": "RbCaScBr6", "space_group": "P-31c", "property": "orbital make-up of the electronic states", "method": {"name": "r²SCAN+rVV10, with Löwdin's projections of the states", "program": "our DFT code", "known_error": "In our tests on 61 crystals, our DFT code and VASP agreed within 0.05 eV on a centre and 1 point on a share nine times in ten, but another choice of orbitals often changes a share by 10 to 60% of itself, and typically moves a centre by 0.1 eV, or by 0.3 for an early metal's d and 0.7 for a metal's p."}, "notes": ["Our DFT code projects the states on free atoms' orbitals, made orthogonal by Löwdin's method, and our own script averages over energy, so counts and shares are approximate.", "A shell's centre is the mean energy of the middle 80% of its filled states, over all its element's atoms, and its marks are the means around their 10% and 90% points. Its count includes its share of the bonds, so a formally empty shell has one too.", "Energies are from the valence-band top, and states are counted down to −17 eV. A shell may have gaps between its marks, so its centre is a mean and needn't be a level. Weight in a distant band can pull a mark far out, and the centre too.", "The shares of the highest filled and the lowest empty state are means over any states that are degenerate with them. Those within 0.3 eV can differ, since a flatter band nearby can outweigh that state.", "The rest of the states lies in shells that aren't named, such as most elements' outer s, or in no orbital, as between the atoms. Most metals' empty p shells aren't projected on, so their neighbours' counts and shares take in part of that weight.", "The empty d shell of Ca is projected on for the shares, and not for the counts.", "The d shells of Ca and Sc are wide enough to take in part of the neighbours' states, so their weight in the filled states can be too high.", "These states are calculated without spin–orbit coupling, which would split Br 4p and Rb 4p.", "The remaining notes are on the crystal's structure and ground state.", "The gap of a halide in r²SCAN+rVV10 is typically 25 to 35% too narrow, by our tests."], "structure": {"cell": {"a": 7.219, "c": 14.288}, "sites": [["Rb", "2b", 0, 0, 0], ["Ca", "2c", "1/3", "2/3", 0.25], ["Sc", "2d", "2/3", "1/3", 0.25], ["Br", "12i", 0.0228, 0.3848, 0.6401]], "relaxed_in": "r²SCAN+rVV10", "starting_structure": "a calculated one from the Alexandria database"}, "values": {"filled_shells": {"Rb 4p": {"electrons_per_atom": 6.0, "centre_eV": -8.75, "lower_mark_eV": -8.8, "upper_mark_eV": -8.7}, "Sc 3d": {"electrons_per_atom": 1.5, "centre_eV": null, "lower_mark_eV": null, "upper_mark_eV": -1.0}, "Br 4p": {"electrons_per_atom": 5.6, "centre_eV": -1.04, "lower_mark_eV": -2.1, "upper_mark_eV": -0.2}}, "shares_within_0.3_eV_of_the_valence_band_top_percent": {"Br 4p": 98, "Ca 3d": 1, "the rest": 1}, "shares_within_0.3_eV_of_the_conduction_band_bottom_percent": {"Sc 3d": 87, "Br 4p": 9, "Ca 3d": 1, "the rest": 3}, "shares_of_the_highest_filled_state_percent": {"Br 4p": 99, "Ca 3d": 1}, "shares_of_the_lowest_empty_state_percent": {"Sc 3d": 88, "Br 4p": 7, "the rest": 5}}, "ground_state": {"method": "r²SCAN+rVV10", "program": "our DFT code", "energy_above_hull_meV_per_atom": 23, "magnetic_order": "none"}, "notes_on_the_results": {"notes": ["Part of Sc 3d lies far down, among the s bands, which pull its lower mark down to −8.2 eV, and can pull its centre too, which comes out at −1.71 eV, so neither is given as a value.", "The highest energy at which Rb 4p holds most of the states is −8.73 eV, and the next band begins 6.10 eV above that."]}, "run_times": {"this_property": ["Our DFT code, r²SCAN+rVV10 single point with density of states, 2 runs (18 atoms, 48 k-points, 324-point k-mesh for the density of states): 35 to 67 s each on 16 vCPUs (Intel Xeon).", "Of these, the runs added for the analysis of the shells (methods run: r²SCAN+rVV10) used 9.3 vCPU-minutes.", "Of these, the runs added for the analysis of the band edges (methods run: r²SCAN+rVV10) used 18 vCPU-minutes.", "A calculation may also rest on runs that weren't added for it."]}}